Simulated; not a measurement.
{"formula": "Pr2Be2SiO7", "space_group": "P-42_1m", "property": "refractive index and optical absorption", "method": {"name": "r²SCAN by independent particles, moved to HSE06's gap, without excitons, local fields, phonons or spin–orbit coupling", "program": "our DFT code", "known_error": "We have no test with 4f electrons held in the core, and in our tests on 54 other crystals with direct gaps over 1.2 eV, it missed the refractive index measured below the gap by 3% on average."}, "notes": ["The 4f electrons of Pr are held in the core, so every transition from or to them is missing, and the real crystal can absorb light below these onsets.", "The onsets share the error of HSE06's gap. In our tests on 19 crystals other than halides to which it gave over 6 eV, HSE06 missed the measured gap, mostly an edge of absorption, by 0.65 eV on average, and was usually too narrow.", "The remaining notes are on the crystal's structure and ground state.", "Pr is calculated as trivalent, with its 4f electrons held in the core, so their moment and levels are left out. Its PAW file is pslibrary's, regenerated with an added f projector that was set by agreement with VASP.", "Pr's filled 4f level can really lie above the anions' bands, and narrow the gap greatly.", "The gap in r²SCAN is usually too narrow, unless a real 4f level lies inside it."], "values": {"refractive_index_at_long_wavelengths": 1.83, "electronic_permittivity": 3.33, "refractive_index_at_589_nm": 1.85, "refractive_index_at_589_nm_by_polarisation": {"across c": 1.86, "along c": 1.83}, "birefringence_at_long_wavelengths": 0.027, "birefringence_at_589_nm": 0.029, "abbe_number": 58, "onset_of_direct_absorption_at_1_per_μm_eV": 6.81, "onset_above_band_gap_eV": 0.21, "onset_of_direct_absorption_at_10_per_μm_eV": 7.17, "direct_absorption_at_589_nm_per_μm": 0, "efficiency_of_an_ideal_solar_cell_0.5_μm_thick_by_direct_absorption_percent": 0.0}, "structure": {"cell": {"a": 7.517, "c": 4.903}, "sites": [["Pr", "4e", 0.1609, 0.6609, 0.494], ["Be", "4e", 0.3655, 0.8655, 0.0347], ["Si", "2a", 0, 0, 0], ["O", "2c", 0, 0.5, 0.8337], ["O", "4e", 0.3594, 0.8594, 0.7139], ["O", "8f", 0.0756, 0.1643, 0.8127]], "relaxed_in": "r²SCAN", "starting_structure": "a guess, made by putting other elements into another crystal's structure, and relaxing or resizing it with learned potentials"}, "ground_state": {"method": "r²SCAN", "program": "our DFT code", "energy_above_hull_meV_per_atom": 0, "magnetic_order_without_4f_moments": "none"}, "notes_on_the_results": {"notes": ["Every transition is moved up by 1.05 eV, which makes the least direct gap 6.60 eV, as in HSE06. That is also its band gap.", "The transition across r²SCAN's least direct gap, at Γ, is forbidden or nearly so: its Kane energy 2|p|²/m is under 0.01 eV. The first transition at that point whose mean Kane energy is 1 eV or more lies 0.21 eV higher.", "The polarisations' onsets lie close together: their spread, from where one reaches 1 per μm to where all do, is 0.06 eV.", "Up to 14 eV, the mean ε₂, smoothed by 0.1 eV, has a peak of 6.9 at 10.0 eV."]}, "run_times": {"this_property": ["Our DFT code, HSE06 single point with band energies (24 atoms, 36 k-points, bands at 4 k-points): 2.8 min on 16 vCPUs (Intel Xeon).", "Our DFT code, r²SCAN single point with independent-particle optics (24 atoms, 72 k-points, 36-point k-mesh for the optics, 160 bands, k·p interpolation between the k-points): 1.7 min on 4 vCPUs (Intel Xeon).", "Our DFT code, r²SCAN single point with independent-particle optics (24 atoms, 72 k-points, 1 k-point for the optics, 66 empty bands): 39 s on 4 vCPUs (Intel Xeon).", "Together these used 55 vCPU-minutes."]}}